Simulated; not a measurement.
{"formula": "Ti3Zn2Al2", "space_group": "Cmmm", "property": "plasma frequency and Fermi velocity", "method": {"name": "r²SCAN", "program": "The DFT code and BoltzTraP2 26.3.1", "known_error": "In our tests on 28 metals, its plasma frequencies missed the measured ones by 13% in the median and were mostly too high, most of all in the magnets Fe and FeSn, at 1.7 and 2.6 times the measured."}, "notes": ["BoltzTraP2 interpolated the bands from 1836 irreducible k-points. The sums over the Fermi surface are at 300 K, without spin–orbit coupling, averaged over magnetic domains. The plasma frequency is Drude's, unscreened. All electrons are taken to have one mean free path λ, which isn't calculated. Correlations that make electrons heavier are left out.", "These are the figures of the magnetic order that is given, and can change much with that order.", "The remaining notes are on the crystal's structure and ground state.", "r²SCAN can give a metal moments that are too large, or that the real one lacks, and can choose the wrong order."], "caution": "The crystal's structure or ground state is in some doubt; see the notes after the results.", "values": {"plasma_frequency_eV": 2.36, "rms_fermi_velocity_1e5_m_per_s": 2.55, "resistivity_times_mean_free_path_1e-16_ohm_m2": 24.4, "lowest_plasma_frequency_eV": 1.41, "highest_plasma_frequency_eV": 3.15, "resistivity_times_mean_free_path_along_best_axis_1e-16_ohm_m2": 14.6, "resistivity_times_mean_free_path_along_worst_axis_1e-16_ohm_m2": 55.9}, "structure": {"cell": {"a": 4.156, "b": 18.433, "c": 2.841}, "sites": [["Ti", "2a", 0, 0, 0], ["Ti", "4i", 0, 0.1512, 0], ["Zn", "4j", 0, 0.2847, 0.5], ["Al", "4j", 0, 0.4241, 0.5]], "relaxed_in": "r²SCAN", "starting_structure": "a calculated one from the Alexandria database"}, "ground_state": {"method": "r²SCAN", "program": "dft", "energy_above_hull_meV_per_atom": 13, "magnetic_order": "antiferromagnetic", "kind_of_order_is_decided_in_this_method": false}, "notes_on_the_results": {"notes": ["The plasma frequency is 3.15 eV along c, 2.19 along a and 1.41 along b, with a root mean square of 2.36. On their own k-mesh, these sums have 0.51 states per eV and atom at the Fermi level.", "The resistivity times λ is 14.6 × 10⁻¹⁶ Ω m² along c, 27.3 along a and 55.9 along b, with a harmonic mean of 24.4.", "The remaining notes are on the crystal's structure and ground state.", "The magnetic order is undecided, since the lowest states are too close to rank with confidence."]}, "run_times": {"this_property": ["r²SCAN single point with band energies, 9 runs (14 atoms, 440 k-points, spin-polarised): from 27 s (bands at 96 k-points) to 64 s (bands at 320 k-points) on 16 vCPUs (AMD EPYC), summing to 7.7 min.", "BoltzTraP2, band interpolation and Boltzmann transport, 4 runs (14 atoms): from 6 s (16 bands, 96 irreducible k-points) to 26 s (18 bands, 1,836 irreducible k-points) on 4 vCPUs (AMD EPYC), summing to 45 s.", "Together these used 2.1 vCPU-hours."]}}